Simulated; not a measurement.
{"formula": "Ni15Te12O34Cl10", "space_group": "P-1", "property": "relaxed structure and formation energy", "method": {"name": "r²SCAN+U (U = 2.4 eV on Ni)", "program": "dft", "known_error": "On oxides and halides with a U in our tests, it missed measured formation enthalpies by 0.03 eV per atom and volumes by 1% on average. Its competing phases and elements may have used any of our builds. Put on one zero, their energies agreed within 0.13 meV per atom in nine of ten, but about one magnetic run in fifty ended in another state."}, "notes": ["A learned potential took the relaxation's first steps, and DFT finished it. No distortion of lower symmetry was looked for, except any that an order of spins or orbitals brings, so the crystal may be unstable against one.", "The values with spin–orbit coupling rest on a further run, with no atom moved and the spins started along c. All the others leave it out.", "The hull is built from a list of measured and predicted phases of these elements, in the same method. Most of those were relaxed by a learned potential and then loosely by DFT, which in a few left the potential's cell as it was.", "The energies of the metals with a U, and of O₂, F₂ and Cl₂, each have a shift that is fitted to measured formation enthalpies.", "A label such as Ni1 counts that element's sites, in the structure's order.", "The formation energy is relative to Ni's fitted energy, trigonal Te, Cl₂'s fitted energy and O₂'s fitted energy.", "Our list of phases has no other structure of this formula, so none was compared.", "In our tests on oxides of divalent Mn or Ni, the gap in r²SCAN with a U was mostly too narrow, by up to 1.8 eV.", "r²SCAN+U can choose the wrong magnetic order, or give one to a crystal that really has none."], "caution": "Some of these results are doubtful; see the notes after them.", "structure": {"cell": {"a": 10.293, "b": 10.417, "c": 11.731, "alpha": 74.11, "beta": 74.16, "gamma": 63.44}, "sites": [["Ni", "1a", 0, 0, 0], ["Ni", "2i", 0.0445, 0.7607, 0.2433], ["Ni", "2i", 0.0739, 0.7113, 0.8313], ["Ni", "2i", 0.1212, 0.4668, 0.0779], ["Ni", "2i", 0.2325, 0.2376, 0.5342], ["Ni", "2i", 0.2494, 0.9414, 0.7519], ["Ni", "2i", 0.2989, 0.9118, 0.1656], ["Ni", "2i", 0.4666, 0.1184, 0.0779], ["Te", "2i", 0.0555, 0.5455, 0.6211], ["Te", "2i", 0.2214, 0.2115, 0.8983], ["Te", "2i", 0.2648, 0.7064, 0.0106], ["Te", "2i", 0.3939, 0.3181, 0.253], ["Te", "2i", 0.4299, 0.431, 0.8158], ["Te", "2i", 0.4444, 0.9426, 0.3809], ["Cl", "2i", 0.085, 0.092, 0.6081], ["Cl", "2i", 0.1109, 0.0967, 0.2673], ["Cl", "2i", 0.2754, 0.7076, 0.3276], ["Cl", "2i", 0.2841, 0.7345, 0.6668], ["Cl", "2i", 0.3871, 0.3603, 0.5437], ["O", "2i", 0.0325, 0.5638, 0.7823], ["O", "2i", 0.0723, 0.3288, 0.0086], ["O", "2i", 0.0898, 0.3454, 0.667], ["O", "2i", 0.1269, 0.8361, 0.9006], ["O", "2i", 0.1276, 0.1059, 0.8694], ["O", "2i", 0.1364, 0.399, 0.402], ["O", "2i", 0.1462, 0.6206, 0.1301], ["O", "2i", 0.162, 0.8695, 0.1007], ["O", "2i", 0.2455, 0.5289, 0.9196], ["O", "2i", 0.3011, 0.3048, 0.1426], ["O", "2i", 0.3419, 0.0558, 0.0052], ["O", "2i", 0.3636, 0.1486, 0.3831], ["O", "2i", 0.3634, 0.0673, 0.6397], ["O", "2i", 0.4315, 0.8248, 0.8255], ["O", "2i", 0.4505, 0.9521, 0.2175], ["O", "2i", 0.4743, 0.4833, 0.1341], ["O", "2i", 0.4904, 0.7514, 0.0814]], "relaxed_in": "r²SCAN+U (U = 2.4 eV on Ni)", "before_relaxation": {"source": "a measured one from the Crystallography Open Database", "space_group": "P-1", "cell": {"a": 10.325, "b": 10.325, "c": 11.646, "alpha": 73.78, "beta": 73.78, "gamma": 63.51}, "sites": [["Ni", "1a", 0, 0, 0], ["Ni", "2i", 0.0448, 0.7594, 0.2456], ["Ni", "2i", 0.0748, 0.7121, 0.829], ["Ni", "2i", 0.1212, 0.4668, 0.0782], ["Ni", "2i", 0.2323, 0.2374, 0.5342], ["Ni", "2i", 0.25, 0.9423, 0.7498], ["Ni", "2i", 0.2981, 0.9111, 0.1684], ["Ni", "2i", 0.4667, 0.1183, 0.0783], ["Te", "2i", 0.0566, 0.5456, 0.6194], ["Te", "2i", 0.2214, 0.2116, 0.8984], ["Te", "2i", 0.2648, 0.7071, 0.0111], ["Te", "2i", 0.3931, 0.3179, 0.2531], ["Te", "2i", 0.4298, 0.4314, 0.8147], ["Te", "2i", 0.4427, 0.943, 0.383], ["Cl", "2i", 0.0865, 0.0933, 0.6063], ["Cl", "2i", 0.1083, 0.0943, 0.2718], ["Cl", "2i", 0.2709, 0.7074, 0.3319], ["Cl", "2i", 0.2843, 0.7369, 0.6634], ["Cl", "2i", 0.3885, 0.361, 0.5438], ["O", "2i", 0.0319, 0.5664, 0.7799], ["O", "2i", 0.0719, 0.3292, 0.0092], ["O", "2i", 0.092, 0.3447, 0.6673], ["O", "2i", 0.1267, 0.8357, 0.9005], ["O", "2i", 0.1276, 0.1061, 0.8699], ["O", "2i", 0.1347, 0.4001, 0.403], ["O", "2i", 0.1463, 0.6199, 0.1303], ["O", "2i", 0.1623, 0.8691, 0.1013], ["O", "2i", 0.2454, 0.5274, 0.918], ["O", "2i", 0.3013, 0.3049, 0.1416], ["O", "2i", 0.3429, 0.0564, 0.0052], ["O", "2i", 0.361, 0.148, 0.3829], ["O", "2i", 0.3657, 0.0663, 0.6366], ["O", "2i", 0.432, 0.8258, 0.8238], ["O", "2i", 0.4499, 0.952, 0.2195], ["O", "2i", 0.474, 0.4834, 0.1342], ["O", "2i", 0.4902, 0.7518, 0.0831]]}}, "values": {"formation_energy_eV_per_atom": -1.183, "energy_above_hull_meV_per_atom": 5, "band_gap_eV": 2.97, "gap_is_direct": false, "least_direct_gap_eV": 2.98, "density_g_per_cm3": 5.16, "volume_Å3_per_atom": 15.01, "magnetic_order": "ferrimagnetic", "kind_of_order_is_decided_in_this_method": false, "net_moment_μB_per_formula_unit": 2.0, "formation_energy_with_spin_orbit_eV_per_atom": -1.173, "band_gap_with_spin_orbit_eV": 2.94, "dimensions_of_bonding": 3, "is_polar": false, "nearest_neighbours_Å": {"Te–O": 1.87, "Ni–O": 1.98, "Ni–Cl": 2.34}, "neighbours": {"Ni1 and Ni8": "6 O at 2.05 to 2.20 Å [NiO₆ octahedron, angles 75 to 103°]", "Ni2, Ni3 and Ni7": "4 O at 1.98 to 2.21 Å and 2 Cl at 2.34 to 2.60 Å", "Ni4": "6 O (5 at 2.00 to 2.12 and 1 at 2.38 Å) [NiO₆ octahedron, uneven bonds, angles 81 to 98°]", "Ni5": "4 O (2 at 2.02, 1 at 2.03 and 1 at 2.07 Å) and 2 Cl at 2.44 and 2.48 Å [NiO₄Cl₂ octahedron, angles 80 to 106°]", "Ni6": "4 O (1 at 2.00, 1 at 2.10 and 2 at 2.20 Å) and 2 Cl at 2.43 and 2.46 Å", "Te1 and Te2": "3 O at 1.87 to 1.92 Å [TeO₃ trigonal pyramid]", "Te3": "4 O (3 at 1.90 to 1.97 and 1 at 2.47 Å) [distorted TeO₃ trigonal pyramid]", "Te4": "4 O at 1.87 to 2.22 Å", "Te5 and Te6": "3 O at 1.87 to 1.95 Å and 1 Cl at 2.86 to 2.96 Å [TeO₃ trigonal pyramid]", "Cl1": "3 Ni (1 at 2.35, 1 at 2.43 and 1 at 2.44 Å)", "Cl2": "2 Ni at 2.34 and 2.35 Å (121° apart)", "Cl3": "2 Ni at 2.49 and 2.60 Å (85° apart) and 1 Te at 2.96 Å", "Cl4": "2 Ni at 2.46 and 2.53 Å (86° apart)", "Cl5": "1 Ni at 2.48 Å and 1 Te at 2.86 Å (Ni–Cl–Te 75°)", "O1, O3, O7, O10, O13, O14, O15 and O17": "1 Te at 1.87 to 1.94 Å and 2 Ni at 1.98 to 2.13 Å", "O2, O4, O5, O8 and O11": "1 Te at 1.89 to 1.97 Å and 3 Ni at 2.02 to 2.38 Å", "O6": "1 Te at 1.87 Å and 1 Ni at 2.03 Å (Te–O–Ni 124°)", "O9": "2 Te at 1.95 and 2.47 Å and 2 Ni at 2.07 and 2.17 Å", "O12": "2 Te at 1.93 and 2.07 Å and 1 Ni at 2.07 Å", "O16": "2 Te at 1.87 and 2.22 Å (124° apart)"}, "shortest_distances_of_other_pairs_Å": {"Ni–Ni": 3.11}, "lowest_mixture_of_other_formulas": [{"formula": "Ni2Te3O8", "space_group": "C2/c", "share_of_atoms": 0.732, "formation_energy_eV_per_atom": -1.225, "structure_is_from": "the Materials Project"}, {"formula": "NiCl2", "space_group": "R-3m", "share_of_atoms": 0.211, "formation_energy_eV_per_atom": -1.044, "structure_is_from": "the Materials Project"}, {"formula": "NiO", "space_group": "Fm-3m", "share_of_atoms": 0.056, "formation_energy_eV_per_atom": -1.234, "structure_is_from": "the Materials Project"}], "energy_above_that_mixture_meV_per_atom": 5}, "measured": ["Measured at an unlisted temperature: a = 10.325 Å, b = 10.325 Å, c = 11.646 Å, α = 73.78°, β = 73.78° and γ = 63.51° (Zhang et al., Dalton Transactions, 2012; COD 7020852). The relaxed volume is 1.5% larger. In the measured cell, the relaxed fractional coordinates put every atom within 0.06 Å of its measured place.", "Measured: volume 14.78 Å³/atom (293 K, diffraction)."], "notes_on_the_results": {"notes": ["Through its 0 to 2 Cl and 4 to 6 O, each Ni shares edges with 2 to 4 Ni and 0 to 2 Te, and corners with 0 to 4 Ni (Ni–O/Cl–Ni 121 to 140°) and 2 to 5 Te. Through its 0 to 1 Cl and 3 to 4 O, each Te shares edges with 0 to 4 Ni, and corners with 2 to 9 Ni and 0 to 2 Te (Te–O–Te 111 to 130°).", "The relaxed crystal is itself among the listed phases, and the Materials Project or the COD lists a sample in its space group.", "The magnetic order is undecided, since the lowest states are too close to rank with confidence.", "Occupations of the d shells' natural orbitals, out of 1 for each spin, with U = 2.4 eV on Ni: Ni1, majority 1.00 × 3, 0.99 × 2 and minority 1.00 × 3, 0.15, 0.12; Ni2, majority 1.00 × 3, 0.99 × 2 and minority 1.00 × 3, 0.17, 0.11; Ni3, majority 1.00 × 4, 0.99 and minority 1.00 × 3, 0.16, 0.13; Ni4, majority 1.00 × 3, 0.99 × 2 and minority 1.00 × 2, 0.99, 0.15, 0.12. Other sites are left out.", "The band gap is indirect, from a point near k = (−0.17, 0.33, 0.18) to the zone-boundary point k = (0.5, 0, 0). At their nearest, the two edges' k-points lie 0.24 Å⁻¹ apart. Both edges of the gap belong to the majority spin. The least direct gap within one spin lies at the zone-boundary point k = (0.5, 0, 0). Here k is in the reciprocal axes of the conventional cell."]}, "run_times": {"relaxation_and_ground_state": ["The learned potential PET-OMat, first guess at the structure, which DFT may not use (71 atoms): 21 s on 4 vCPUs (AMD EPYC).", "r²SCAN+U single point, 62 runs: from 31 s (71 atoms, 12 k-points, spin-polarised, light settings) to 14 min (71 atoms, 4×4×4 k-mesh, spin-polarised) on 16 vCPUs, summing to 2.1 h.", "r²SCAN+U relaxation (71 atoms, 12 k-points, spin-polarised, 8 steps): 3.1 min on 16 vCPUs (Intel Xeon).", "r²SCAN+U single point with band energies, 4 runs (71 atoms, spin-polarised): from 3.6 min (8 k-points, bands at 16 k-points) to 16 min (4×4×4 k-mesh, bands at 82 k-points) on 16 vCPUs (Intel Xeon), summing to 48 min.", "r²SCAN+U+SOC single point with band energies (71 atoms, 8 k-points, bands at 16 k-points): 13 min on 16 vCPUs (Intel Xeon).", "Together these used 51 vCPU-hours."]}}